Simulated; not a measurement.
{"formula": "C13H20BrNO2", "space_group": "P-1", "property": "spin–orbit splittings at the band edges", "method": {"name": "r²SCAN with spin–orbit coupling", "program": "dft", "known_error": "In our tests on 11 semiconductors with no atom heavier than tellurium, r²SCAN's split-off energies were typically 5% under the measured ones (in Carrier and Wei, arXiv:cond-mat/0403409), while its gaps are usually too narrow, and its spin splittings have had only one test against measurement (Sakano et al., arXiv:1205.3005)."}, "notes": ["The bands, and so the gap, were made self-consistent with spin–orbit coupling, with no atom moved.", "The crystal has an inversion, which with time reversal keeps every level twofold, so no band's spins are split.", "Coordinates of k are in the reciprocal axes of the conventional cell.", "The remaining notes are on the crystal's structure and ground state.", "In a crystal of molecules, the gap in r²SCAN+rVV10 was typically 35 to 45% narrower than by G₀W₀ in our tests."], "values": {"r²SCAN_gap_without_the_coupling_eV": 3.02, "r²SCAN_gap_with_the_coupling_eV": 2.95, "valence_top_at": "zone-boundary point k = (0, 0.5, −0.5)", "conduction_bottom_at": "zone-boundary point k = (0, 0.5, 0)", "valence_spin_splitting_meV": 0, "valence_spin_splitting_coefficient_α_eV_Å": 0, "conduction_spin_splitting_meV": 0, "conduction_spin_splitting_coefficient_α_eV_Å": 0}, "structure": {"cell": {"a": 7.396, "b": 6.877, "c": 13.819, "alpha": 88.44, "beta": 80.31, "gamma": 74.57}, "sites": [["C", "2i", 0.0187, 0.2183, 0.2554], ["C", "2i", 0.0233, 0.2153, 0.081], ["C", "2i", 0.0369, 0.2428, 0.4368], ["C", "2i", 0.0554, 0.2516, 0.6092], ["C", "2i", 0.0514, 0.7397, 0.4649], ["C", "2i", 0.0841, 0.7451, 0.639], ["C", "2i", 0.2336, 0.2185, 0.4137], ["C", "2i", 0.2208, 0.909, 0.8113], ["C", "2i", 0.2508, 0.2281, 0.5857], ["C", "2i", 0.2327, 0.5414, 0.817], ["C", "2i", 0.3394, 0.2135, 0.488], ["C", "2i", 0.3778, 0.8647, 0.8729], ["C", "2i", 0.452, 0.0482, 0.879], ["H", "2i", 0.0148, 0.7335, 0.3147], ["H", "2i", 0.0621, 0.7585, 0.9774], ["H", "2i", 0.1081, 0.3226, 0.2376], ["H", "2i", 0.1118, 0.0645, 0.2463], ["H", "2i", 0.1085, 0.3236, 0.0767], ["H", "2i", 0.1129, 0.0607, 0.0781], ["H", "2i", 0.1158, 0.053, 0.8321], ["H", "2i", 0.1414, 0.44, 0.8178], ["H", "2i", 0.204, 0.7193, 0.4482], ["H", "2i", 0.3059, 0.2032, 0.3381], ["H", "2i", 0.2798, 0.9109, 0.7339], ["H", "2i", 0.3024, 0.5184, 0.8813], ["H", "2i", 0.335, 0.2207, 0.6437], ["H", "2i", 0.3289, 0.823, 0.9479], ["H", "2i", 0.3398, 0.1721, 0.9189], ["H", "2i", 0.3367, 0.5215, 0.7503], ["H", "2i", 0.41, 0.7976, 0.2086], ["H", "2i", 0.4904, 0.1992, 0.4697], ["H", "2i", 0.4307, 0.988, 0.079], ["H", "2i", 0.4951, 0.7376, 0.8415], ["O", "2i", 0.257, 0.7071, 0.6186], ["O", "2i", 0.4851, 0.8917, 0.2171], ["N", "2i", 0.1069, 0.7531, 0.8217], ["Br", "2i", 0.2329, 0.6366, 0.1354]], "relaxed_in": "r²SCAN+rVV10", "starting_structure": "a measured one from the Crystallography Open Database"}, "ground_state": {"method": "r²SCAN+rVV10", "program": "dft", "energy_above_hull_meV_per_atom": 165, "magnetic_order": "none"}, "notes_on_the_results": {"notes": ["Without the coupling, neither edge is a threefold level that lies clear of the other bands, so no split-off energy is given.", "The remaining notes are on the crystal's structure and ground state.", "Its volume ends 7% smaller than in the measured structure from which it began. The calculation leaves out thermal and zero-point expansion."]}, "run_times": {"this_property": ["r²SCAN single point, 2 runs (74 atoms): 10 s (18 k-points) and 30 s (72 k-points) on 16 vCPUs (Intel Xeon).", "r²SCAN single point with band energies, 3 runs (74 atoms, 18 k-points): from 14 s (bands at 60 k-points) to 73 s (bands at 87 k-points) on 16 vCPUs, summing to 1.7 min.", "r²SCAN+SOC single point with band energies (74 atoms, 18 k-points, with a search for the band edges over many further k-points): 72 s on 16 vCPUs (Intel Xeon).", "Together these used 57 vCPU-minutes."]}}